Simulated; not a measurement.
{"formula": "TaW3", "space_group": "Cmcm", "property": "surface energy and work function", "of": {"face": "(1 1 0)", "termination": "TaW, with 2 W at 1.31 Å beneath it as cut"}, "method": {"name": "r²SCAN on a slab", "program": "dft", "known_error": "In our r²SCAN tests, work functions were 0.2 eV too low on average and up to 0.7 (37 faces of 16 crystals), and five elements' mean surface energies within 21% of measurement; compounds' are untested."}, "notes": ["The surface stress is rough: in our test on one face of a metal, it went from 0.8 to 1.9 N/m with the mesh and the thickness.", "The cut breaks 32.0 Ta–W (2.77 to 3.19 Å), 24.0 W–W (2.77 to 3.23 Å) and 8.0 Ta–Ta (3.19 Å) bonds per nm², for the two new faces together.", "The slab is bare and stoichiometric. A learned potential (PET-OMat) chose its cut and starting positions, from which r²SCAN relaxed it. A reconstruction may have been missed, and no other thickness was tried.", "The values leave out spin–orbit coupling."], "structure": {"cell": {"a": 6.389, "b": 9.036, "c": 4.521}, "sites": [["Ta", "4c", 0, 0.1243, 0.25], ["W", "4c", 0, 0.6257, 0.25], ["W", "8g", 0.2473, 0.3749, 0.25]], "relaxed_in": "r²SCAN", "starting_structure": "a calculated one from the Alexandria database", "slab": {"atoms": 24, "thickness_A": 15.7, "surface_cell": {"a": 4.52, "b": 5.53, "gamma": 90.0}}}, "values": {"surface_energy_J_per_m2": 3.64, "work_function_eV": 4.03, "tensile_surface_stress_averaged_over_directions_N_per_m": 3.6, "outer_atoms_move_out_from_slab_middle_A": {"W": -0.19, "Ta": -0.1}}, "ground_state": {"method": "r²SCAN", "program": "dft", "energy_above_hull_meV_per_atom": 8, "magnetic_order": "none"}, "run_times": {"this_property": ["The learned potential PET-OMat, first guess at the structure, which DFT may not use (8 atoms): 8 s on 4 vCPUs (AMD EPYC).", "The learned potential PET-OMat, screening and relaxations of candidate slabs, 3 runs (at most 112 atoms): from 17 s (1 face) to 2.0 min (12 faces) on 16 vCPUs (AMD EPYC), summing to 2.8 min.", "r²SCAN relaxation in a fixed cell, 3 runs (24 atoms, cell with vacuum, 6 steps): from 25 s (48 k-points) to 34 s (49 k-points) on 16 vCPUs (AMD EPYC), summing to 89 s.", "r²SCAN single point, 6 runs: from 11 s (8 atoms, 1,500 k-points) to 36 s (24 atoms, 120 k-points, cell with vacuum) on 16 vCPUs (AMD EPYC), summing to 2.2 min.", "Together these used 1.7 vCPU-hours.", "These runs were for 3 cuts of its faces together."]}}